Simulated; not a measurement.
{"material": "amorphous Ta₅₄Mg₃₇Hf₉ oxide", "nominal_atomic_percent": {"Hf": 3.1, "Mg": 12.76, "O": 65.52, "Ta": 18.62}, "how_its_cells_were_made": "The learned potential PET-MAD-S 1.6 cooled 6 melts of about 97 atoms (starting temperature 4200 to 4400 K) at 92 to 97 K/ps, with its pressure corrected to DFT's, to 45% of their starting temperature, and then to 300 K in a few ps. VASP, in r²SCAN+rVV10 without spin, then relaxed each glass's atoms and volume at 0 K. Springs kept the hot anions from pairing. So fast a quench leaves more disorder than a real glass has, and the composition may really crystallise or unmix.", "cells": 6, "density": {"method": "The volume that VASP's r²SCAN+rVV10 gave after the learned potential's quench.", "known_error": "It was 4% from the measured density (root mean square) in 45 oxide glasses and dense films.", "g_per_cm3": 7.0}, "thermal_conductivity": {"method": "Calculated by the harmonic theory of Allen and Feldman, in r²SCAN+rVV10 without spin, by our plane-wave PAW DFT code. That relaxed each cell's atoms again at its volume, to 0.003 eV/Å, and found its force constants by perturbation theory, at 500 eV and Γ. They were interpolated to 4×4×4 wavevectors, with the long-ranged forces of the Born charges. A mode's diffusivity sums its couplings to the others by the heat flux, and we gave that sum's delta function a Gaussian's standard deviation of 1.2 meV, which is four spacings of the lower half of the modes. The modes have Bose–Einstein statistics, and the structure is frozen at every temperature. Anharmonicity, the long free paths of sound waves, any electrons' heat and a film's interfaces are left out.", "known_error": "It usually reads low, and it failed its check on films. For about 55 bulk oxide glasses at room temperature, it gave a median 0.8 of the measured value, and 0.65 to 1.1 for eight in ten. About a quarter of those were measured as diffusivities, which we multiplied by our own heat capacities. For 19 oxide and nitride films the median was 0.8 too, but that range was 0.5 to 1.6, and it predicted the changes between one laboratory's films no better than assuming none. In–Zn and In–Ga–Zn oxides read 0.45 to 0.75, and no oxide of Hf or Zr could be checked. Other temperatures are nearly unchecked, and the cold values can be much lower still, as Si₃N₄'s was at 100 K.", "numerical_tests": "In tests on three to fourteen oxide cells each, other k-points, a higher cutoff or HSE06 moved the value at 300 K by under 2%. Twice the atoms moved Al₂O₃'s by 2%, and SiO₂'s by −1 ± 8%. VASP's force constants, with our own sum, agreed within 3% in two cells.", "cautions": ["Some of these results are doubtful; see the notes after them."], "at_300_k_w_per_m_k": 0.789, "its_standard_error_over_the_cells": 0.01, "by_cell_at_300_k_w_per_m_k": {"1": 0.796, "2": 0.75, "3": 0.849, "4": 0.804, "5": 0.769, "6": 0.768}, "thermal_diffusivity_at_300_k_mm2_per_s": 0.323, "by_temperature_w_per_m_k": {"100 K": 0.382, "150 K": 0.536, "200 K": 0.649, "250 K": 0.731, "300 K": 0.789, "400 K": 0.864, "500 K": 0.907, "600 K": 0.932}, "notes_on_the_results": {"cautions": ["In cells 1 and 2, some interpolated modes away from Γ are imaginary, and are left out."]}}, "minimum_thermal_conductivity": {"method": "Cahill and Pohl's formula, for comparison, with the speeds of sound from Voigt's averages of VASP's r²SCAN+rVV10 elastic constants. For those a learned potential proposed how the ions follow a strain.", "known_error": "For about 75 oxides and nitrides, the value at 300 K was a median 1.0 times the measured one, and 0.7 to 1.6 for eight in ten. Such cells' Young's moduli average about a fifth under the measured ones, so the speeds are probably a tenth low.", "longitudinal_and_transverse_speeds_km_per_s": [4.52, 2.46], "at_300_k_w_per_m_k": 0.89, "at_high_temperature_w_per_m_k": 0.97}, "thermodynamics": {"method": "Our harmonic sums over the same r²SCAN+rVV10 modes of our DFT code, at constant volume.", "known_error": "They weren't checked against measurements. They leave out anharmonicity, expansion, the glass transition and the configurational entropy.", "heat_capacity_j_per_g_k": {"100 K": 0.142, "150 K": 0.215, "200 K": 0.273, "250 K": 0.317, "300 K": 0.349, "400 K": 0.392, "500 K": 0.416, "600 K": 0.432}, "vibrational_entropy_at_300_k_j_per_k_and_mole_of_atoms": 19.3, "zero_point_energy_mev_per_atom": 71.5}, "vibrations": {"method": "Our sums over the same harmonic r²SCAN+rVV10 modes and Allen–Feldman diffusivities of our DFT code, with the cells pooled. A participation ratio is 1 where all atoms share a mode's energy equally.", "known_error": "They weren't checked against measurements. In four cells of various glasses, VASP's wavenumbers agreed within about 5 cm⁻¹ (root mean square). So small a cell describes the lowest band poorly, and overstates a localised mode's participation ratio.", "columns": ["per cent of the modes", "their mean diffusivity in mm²/s", "per cent of the conductivity at 300 K", "their mean participation ratio at Γ", "per cent of the infrared intensity at Γ, by the Born charges of every cell"], "by_wavenumber_per_cm": {"0 to 50": [1.8, 0.811, 6.2, 0.2, 0.2], "50 to 100": [7.5, 0.461, 14.2, 0.23, 1.0], "100 to 150": [8.4, 0.359, 12.3, 0.28, 1.8], "150 to 200": [8.2, 0.311, 10.0, 0.36, 3.2], "200 to 250": [8.3, 0.316, 10.0, 0.4, 5.6], "250 to 300": [8.1, 0.318, 9.4, 0.38, 8.1], "300 to 350": [7.9, 0.323, 8.8, 0.39, 9.0], "350 to 400": [7.6, 0.297, 7.3, 0.37, 8.5], "400 to 450": [7.1, 0.263, 5.6, 0.34, 8.2], "450 to 500": [5.9, 0.236, 3.9, 0.29, 8.4], "500 to 550": [5.0, 0.217, 2.7, 0.23, 8.5], "550 to 600": [4.2, 0.231, 2.2, 0.2, 8.9], "600 to 650": [3.7, 0.253, 1.9, 0.21, 7.8], "650 to 700": [4.3, 0.231, 1.9, 0.2, 8.9], "700 to 750": [3.0, 0.249, 1.2, 0.22, 4.6], "750 to 800": [2.1, 0.305, 0.9, 0.18, 2.9], "800 to 850": [2.5, 0.239, 0.8, 0.19, 1.8], "850 to 900": [2.6, 0.144, 0.4, 0.13, 1.5], "900 to 950": [1.5, 0.085, 0.1, 0.07, 0.9], "950 to 1000": [0.3, 0.019, 0.0, 0.04, 0.2]}}, "dielectric_response": {"method": "Perturbation theory in r²SCAN+rVV10 by our DFT code, on a shifted 2×2×2 mesh, with the ions' part from the harmonic modes at Γ. One soft mode can dominate that part in a cell, so these are medians over every cell.", "known_error": "These weren't themselves checked against measurements. In 356 oxide cells both constants were a median 2% above those of a method in VASP, whose static constant erred by about 25% against measured oxides. That one was 1.6 to 1.8 times too high for five of nine films with much La or Zr, and only 0.4 to 0.6 of the four highest measured constants, those of Nb₂O₅, SrTa₂O₆, LaLuO₃ and a bismuth borate.", "electronic_dielectric_constant": 3.94, "static_dielectric_constant": 18.3, "mean_born_charges_e": {"Hf": 4.92, "Mg": 2.3, "O": -2.29, "Ta": 5.67}}, "run_times": ["r²SCAN+rVV10 relaxation, perturbation theory with a field and Allen–Feldman sums in our DFT code, 6 runs (96 to 98 atoms): 456 to 574 s each on 16 vCPUs (AMD EPYC)."]}